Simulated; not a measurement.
{"what": "The least recoil energy that knocks In off a surface, as in sputtering and in the ion step of plasma atomic layer etching", "surface": "bare In₀.₅Ga₀.₅As(110)", "kick": "It's given to the In atom, along the outward normal.", "series": "Other records change the material, its ending, the modifier, its coverage, the kicked atoms or the angle.", "method": "Born–Oppenheimer molecular dynamics in plane-wave PAW DFT, with r²SCAN in VASP, a cutoff of 400 eV and no dipole correction. It has a shifted 2×2 mesh, Gaussian smearing of 0.08 eV, whose free energy it follows, and the PAW files As, Ga_d and In_d.", "search": "The kicked atoms are given one common velocity, and the rest start still, at 0 K. Velocity Verlet moves them on VASP's forces, with no thermostat and a time step that keeps each move under about 0.1 Å. As bonds stretch, the electrons are solved again from spin-polarised starts, and a lower state is taken. A trial near the threshold then goes back to about where that state became the lower. The energy that it still gains is added to the outward motion of the kicked atoms and their ligands. A trial ends once the leading atom has turned back, or has come clear, with whatever it carries, by 2.5 Å more than the covalent radii's sum and at least 4 Å, or by 0.8 Å less once it's over the whole slab and pulled by under 0.2 eV/Å. One that does neither in 1.6 ps or 700 steps, or that nears the slab's next image, counts as not leaving. One that is clear counts as leaving if it has energy to spare. That is its kinetic energy along the normal, less the binding that remains and the numerical drift of the total energy, of which a hot molecule, or one with atoms that weren't kicked, is charged only its rise's share. The binding comes from the slab and the fragment calculated apart, each neutral and as it stands. Kicks are tried until one that takes it off and one that doesn't lie within 6%. That assumes that a stronger kick never does less, which can fail where the atom runs into others or can take them with it. Where that seemed likely, a weaker kick was tried too.", "limits": "This is one site and one direction, and counts only the first flight. What leaves is taken to be neutral, and the electrons stay in their lowest state that was found. Their total spin is free to change, which a real flight may be too quick for, and would then cost more. There are no vibrations, which would spread the threshold, and no spin–orbit coupling, which would lower it for a heavy open-shell atom. It isn't the ion energy at which sputtering begins, since an ion passes on only part of its energy, and that has to be turned outwards.", "check_against_measurements": "Three thresholds in r²SCAN were checked against electron-beam damage. A threshold's largest part is the energy to free an atom, which was checked by 24 elements' cohesive energies, without zero-point or spin–orbit terms. In r²SCAN those are a mean of 0.36 eV (6%) off, and the differences between elements 0.51 eV (25%), of which 94% have the right sign. The three thresholds meet the marks that were set beforehand, and those differences miss theirs, of 20%. Neither check has a surface of this sort, so it's unchecked.", "slab": "Ga₁₅In₁₅As₃₀, over 146 Å². The slab was cut from the bulk crystal, with 5 atomic layers and a bare, relaxed back. The lowest 2 are held. The alloy is modelled as ordered, with alternate cube planes of In and Ga, so that the two alternate along the face's chains. Its lattice is r²SCAN+rVV10's, from our DFT code. Its free atoms were relaxed in r²SCAN in VASP, to a largest force of 0.04 eV/Å.", "threshold_in_r²SCAN": {"eV": 5.84, "between_eV": [5.743, 6.059], "found": "where the spare energy vanishes, by interpolation", "the_In_leaves_just_above_it_as": "In", "ratio_to_the_frozen_removal_energy": 1.1}, "the_kicked_atoms": {"about": "In r²SCAN, before the kick. Bonds are judged by distance, up to 1.25 times the covalent radii's sum, but none is counted between a compound's cations, and only one for an H on a non-metal. Bader's charges scatter by about 0.1 e between like atoms.", "kicked_mass_Da": 114.8, "depth_of_the_In_under_the_highest_atom_Å": 0.71, "bonds_to_the_rest_Å": {"In–As": [2.6, 2.6, 2.61]}, "Bader_charges_e": {"the_kicked_In": 0.72, "mean_of_the_atoms_that_hold_it": {"As": -0.68}}, "the_slab's_gap_on_these_k_points_eV": 1.65}, "frozen_removal_energy": {"about": "The energy to take the kicked atoms far away with every atom frozen, theirs and the slab's, as single points on the r²SCAN structure. The slab and the free atoms are each neutral, and each the lowest that a few starting spins led to. The other methods start from r²SCAN's electronic states, and only rVV10 has long-range dispersion. Nothing relaxes, so it's more than a desorption energy.", "eV": {"r²SCAN": 5.33, "r²SCAN+rVV10": 5.56, "PBEsol": 5.65, "RPBE": 4.43, "HSE06": 5.3}, "the_methods": "agree that it costs energy", "spread_eV": 1.22, "spread_%_of_r²SCAN's": 22.9, "moments_in_r²SCAN_μB": {"free In": 1, "the slab that is left": 1.0}}, "trials_in_r²SCAN": [{"kick_eV": 5.743, "outcome": "In comes clear, but would fall back", "after_fs": 275, "steps_calculated": 61, "highest_rise_Å": 5.05, "kinetic_energy_along_the_normal_eV": 0.61, "binding_that_remains_eV": 0.64, "spare_eV": -0.08, "gained_by_changes_of_spin_state_eV": 0.03, "drift_of_the_total_energy_%_of_the_kick": 0.7}, {"kick_eV": 6.059, "outcome": "In leaves", "after_fs": 257, "steps_calculated": 60, "highest_rise_Å": 5.16, "kinetic_energy_along_the_normal_eV": 0.93, "binding_that_remains_eV": 0.7, "spare_eV": 0.18, "gained_by_changes_of_spin_state_eV": 0.01, "drift_of_the_total_energy_%_of_the_kick": 1.0}, {"kick_eV": 6.392, "outcome": "In leaves", "after_fs": 238, "steps_calculated": 59, "highest_rise_Å": 5.16, "kinetic_energy_along_the_normal_eV": 1.27, "binding_that_remains_eV": 0.77, "spare_eV": 0.45, "gained_by_changes_of_spin_state_eV": 0.01, "drift_of_the_total_energy_%_of_the_kick": 0.7}, {"kick_eV": 7.755, "outcome": "In leaves", "after_fs": 187, "steps_calculated": 58, "highest_rise_Å": 5.11, "kinetic_energy_along_the_normal_eV": 2.75, "binding_that_remains_eV": 0.87, "spare_eV": 1.81, "gained_by_changes_of_spin_state_eV": 0.02, "drift_of_the_total_energy_%_of_the_kick": 0.9}], "the_slowest_flight_that_left": {"about": "In r²SCAN, after the kick of 6.059 eV. The rise, the kinetic energy and the pull are along the normal, for the centre of mass of the kicked atoms with any ligands that hung on them, less any that have broken away. Their moment is that within the PAW spheres, which hold only part of it.", "columns": ["fs", "rise_Å", "kinetic_energy_eV", "the_cell's_potential_energy_eV", "pull_back_eV_per_Å", "moment_μB"], "rows": [[16.68, 0.52, 5.51, 0.53, 1.74, 0.0], [35.16, 1.06, 4.44, 1.45, 2.12, 0.0], [52.34, 1.5, 3.6, 2.12, 1.23, 0.05], [74.9, 2.04, 3.16, 2.48, 0.67, 0.01], [98.77, 2.57, 2.81, 2.87, 0.68, 0.01], [119.97, 3.02, 2.44, 3.28, 0.88, 0.01], [147.81, 3.55, 1.96, 3.83, 0.89, 0.01], [179.23, 4.09, 1.5, 4.27, 0.81, 0.0], [208.63, 4.53, 1.18, 4.49, 0.62, 0.02], [244.63, 5.01, 0.97, 4.5, 0.27, 0.11]], "hardest_pull_eV_per_Å": 2.15, "at_a_rise_of_Å": 0.97, "as_In_comes_clear": {"angle_from_the_normal_deg": 5, "kinetic_energy_of_its_sideways_motion_eV": 0.01, "kinetic_energy_of_the_slab_eV": 0.69, "largest_move_of_an_atom_of_the_slab_Å": 0.68}}, "least_energy_of_a_particle_that_could_give_the_kick": {"about": "By the kinematics of one elastic head-on collision, from the r²SCAN threshold. They hold only for one direct hit from behind the atom, as by an electron that has crossed a thin foil, and aren't thresholds for a plasma's ions.", "an_ion_eV": {"He": 44.8, "Ne": 11.5, "Ar": 7.62, "Kr": 5.98, "Xe": 5.86}, "an_electron_keV": 246.0}, "tests_of_the_method": {"The frozen removal energy in r²SCAN on a Γ-centred 3×3 mesh": {"eV": 5.32, "difference_eV": -0.01, "difference_%": -0.1}, "The frozen removal energy in r²SCAN with harder or semicore PAW files at 600 eV": {"eV": 5.33, "difference_eV": 0.01, "difference_%": 0.2}}, "structure": {"about": "In Å, with atoms counted from 0.", "cell": [[10.16, 0.0, 0.0], [-0.061, 14.347, 0.0], [0.0, 0.0, 23.0]], "symbols": ["As", "As", "As", "In", "In", "In", "Ga", "Ga", "Ga", "As", "As", "As", "As", "As", "As", "In", "In", "In", "Ga", "Ga", "Ga", "As", "As", "As", "As", "As", "As", "In", "In", "In", "Ga", "Ga", "Ga", "As", "As", "As", "As", "As", "As", "In", "In", "In", "Ga", "Ga", "Ga", "As", "As", "As", "As", "As", "As", "In", "In", "In", "Ga", "Ga", "Ga", "As", "As", "As"], "positions": [[9.29, 2.441, 2.0], [2.495, 7.223, 2.001], [5.863, 12.005, 2.002], [0.324, 0.246, 2.726], [3.692, 5.027, 2.726], [7.057, 9.808, 2.729], [7.025, 2.679, 2.833], [0.23, 7.46, 2.834], [3.598, 12.243, 2.835], [6.235, 4.884, 2.186], [9.6, 9.665, 2.185], [2.868, 0.101, 2.187], [9.26, 5.927, 4.338], [2.467, 10.711, 4.339], [5.894, 1.146, 4.337], [0.028, 3.471, 4.278], [3.393, 8.253, 4.278], [6.761, 13.036, 4.279], [6.785, 5.884, 4.382], [-0.008, 10.668, 4.379], [3.418, 1.102, 4.382], [6.013, 8.226, 4.495], [9.381, 13.01, 4.493], [2.648, 3.445, 4.492], [9.305, 9.553, 6.452], [2.503, 14.337, 6.452], [5.932, 4.77, 6.451], [0.051, 7.089, 6.49], [3.41, 11.871, 6.498], [6.849, 2.306, 6.493], [6.819, 9.469, 6.491], [0.017, 14.256, 6.494], [3.444, 4.689, 6.494], [6.042, 11.833, 6.543], [9.476, 2.279, 6.552], [2.679, 7.056, 6.544], [9.275, 13.09, 8.499], [2.54, 3.534, 8.503], [5.911, 8.31, 8.497], [0.023, 10.635, 8.724], [3.441, 1.072, 8.718], [6.807, 5.849, 8.721], [6.809, 13.014, 8.605], [0.075, 3.463, 8.622], [3.443, 8.238, 8.606], [6.069, 1.013, 8.644], [9.434, 5.804, 8.645], [2.649, 10.587, 8.657], [9.468, 2.603, 10.817], [2.673, 7.394, 10.807], [6.052, 12.172, 10.811], [0.3, 0.252, 10.285], [3.669, 5.047, 10.286], [7.033, 9.819, 10.286], [7.123, 2.589, 10.164], [0.329, 7.381, 10.158], [3.701, 12.165, 10.181], [6.142, 4.646, 10.998], [9.509, 9.432, 11.0], [2.715, 14.224, 11.0]], "held_atoms": [0, 1, 2, 3, 4, 5, 6, 7, 8, 9, 10, 11, 12, 13, 14, 15, 16, 17, 18, 19, 20, 21, 22, 23], "kicked_atoms": [51], "direction_of_the_kick": [0, 0, 1], "moves_of_over_0.2_Å_by_the_end_of_the_trial_at_6.059_eV": {"As 33": [0.12, 0.12, 0.13], "As 36": [0.23, 0.47, 0.43], "In 39": [-0.06, 0.32, 0.12], "Ga 42": [0.26, 0.13, 0.19], "As 48": [-0.17, -0.53, -0.18], "In 51": [-0.15, -0.03, 5.16], "Ga 56": [0.22, -0.03, 0.01], "As 59": [-0.21, -0.33, -0.02]}}, "run_times": ["r²SCAN relaxation in VASP (60 atoms): 1,034 s on 32 vCPUs (AMD EPYC).", "single point in VASP (r²SCAN), 10 runs (59 to 60 atoms): 151 to 4,159 s each on 32 vCPUs (AMD EPYC, Intel Xeon).", "single points of a free atom or molecule in VASP, in several spin states (r²SCAN), 2 runs (1 atoms): 41 to 170 s each on 16 vCPUs (AMD EPYC, Intel Xeon).", "a leg of a r²SCAN trajectory in VASP, 14 runs (60 atoms): 1,855 to 6,860 s each on 32 vCPUs (AMD EPYC, Intel Xeon).", "single points in VASP (r²SCAN, r²SCAN+rVV10, PBEsol, RPBE), 2 runs (59 to 60 atoms): 332 to 1,073 s each on 32 vCPUs (AMD EPYC).", "single points of a free atom or molecule in VASP, in several spin states (r²SCAN, r²SCAN+rVV10, PBEsol, RPBE) (1 atoms): 55 s on 16 vCPUs (AMD EPYC).", "r²SCAN single point in VASP, with Bader's charges by critic2 (60 atoms): 187 s on 32 vCPUs (AMD EPYC).", "single points in VASP (r²SCAN, HSE06), 2 runs (59 to 60 atoms): 4,083 to 10,830 s each on 32 vCPUs (AMD EPYC, Intel Xeon).", "single points of a free atom or molecule in VASP, in several spin states (r²SCAN, HSE06) (1 atoms): 49 s on 16 vCPUs (Intel Xeon)."]}